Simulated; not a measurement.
{"property": "migration barrier of a dopant or an impurity", "host": "GaP", "host_structure": "zinc-blende", "guest": "Mg", "defect": "interstitial Mg", "charge": 2, "unpaired_electrons": 0, "choice_of_charge": "Only this charge was tried. It needn't be the stable one at a given Fermi level.", "definition": "The highest point of the lowest path that was found on which the guest can travel without end in at least one direction, counted from the defect's lowest form (a form is a relaxed local minimum), at a fixed charge and spin. As for diffusion in equilibrium, the path needn't pass through that form, though a guest that starts there has to get out of it first. The guest may take a host atom's site while that atom stays beside it (within 3.3 Å for the lowest form, unless the path has a lower one, and about 4.7 Å on the way, or 0.3 Å more in the larger cell). It leaves out the energy to form the defect, and any trapping at others.", "method": "Plane-wave PAW DFT in our DFT code, on the host's r²SCAN lattice, with the supercell fixed and all atoms free. Forms were relaxed from many starts and joined by climbing-image elastic bands, in r²SCAN at 420 eV, in 64 sites with 2×2×2 k-points. The search then went on from its low forms and hops in 216 sites with one mean-value k-point. In all it took 42 relaxations and 10 bands in r²SCAN. r²SCAN's barrier is from single points on the deciding structures, at 520 eV with 2×2×2 k-points. HSE06's adds to each of those the change from r²SCAN to HSE06 in the 64-site cell, where both relaxed the forms and the bands. HSE06 had no search of its own. The barrier has no spin polarisation. Single points at 420 eV, with the searches' k-points, then tested the lowest form and the highest saddle against r²SCAN's triplet and, if that lay under 2.5 eV above, against a start with opposite spins. Warnings about magnetism can come from those. A charged cell has a uniform background, and no correction, which would nearly cancel in a barrier. There is no zero-point, thermal, spin–orbit or added dispersion term.", "known_errors": "Against measured barriers of interstitials, r²SCAN missed 13 in covalent semiconductors, mostly silicon, by 0.11 eV on average (at worst 0.75 too low); 5 of H, Li and He in TiO₂, SnO₂ and In₂O₃ by 0.42 eV on average (at worst 1.15 too low); and 10 loosely measured ones, most in nitrides, by 0.43 eV on average (at worst 1.15 too low). HSE06 did about as well. None was of a halogen or in HfO₂, ZrO₂ or Al₂O₃, and a measured barrier can include trapping or be along a harder direction. The search can miss a lower form or path. A second one, with other random starts and twice the effort, moved 3 of 97 barriers by over 0.1 eV. VASP, on the same structures, came within 0.02 eV of 18 r²SCAN barriers of closed-shell defects in hosts with a gap, on average, and 0.11 at worst.", "migration_barrier_eV": {"r2SCAN": 1.03, "HSE06": 1.05}, "r2SCAN_barrier_is_for_travel": "in all three dimensions", "directions": {"about": "These are r²SCAN's as relaxed, and those by extent count from form A. Directions and planes are in the conventional cell, and stand for their equivalents, which together may span more dimensions than one path does. All but the lowest had a lighter search, and so are upper bounds.", "r2SCAN_barriers_by_extent_of_travel_eV": {"in all three dimensions": 1.04}}, "path": {"about": "Structures and energies here are r²SCAN's as relaxed, before the final single points, and energies count from form A. A letter stands for all of a form's copies by symmetry, and a hop may be taken either way. Up to five of the lowest forms are listed, with those on the path. Other atoms than those named may lie well off their sites.", "forms": {"A": {"r2SCAN_energy_eV": 0.0, "is": "Mg between the sites. Nearest to the guest are 4 P at 2.43 to 2.44 Å and 6 Ga at 2.86 Å."}, "B": {"r2SCAN_energy_eV": 0.22, "is": "Mg between the sites. Nearest to the guest are 4 Ga at 2.59 Å and 6 P at 2.72 to 2.73 Å."}}, "hops": [{"hop": 1, "between": ["B", "A"], "largest_moves": "Mg by 2.4 Å", "r2SCAN_energies_along_it_eV": [0.22, 0.62, 1.04, 0.78, 0.19, 0.0], "is_the_highest": true}], "a_sequence_of_hops_that_repeats": [1, 1], "at_the_highest_saddle": "Nearest to the guest are 3 P at 2.39 Å and 3 Ga at 2.56 Å."}, "r2SCAN_as_relaxed_by_sites_in_the_supercell_eV": {"64": 1.04, "216": 1.03, "64, for the larger cell's form and saddle": 1.04}, "structures": {"about": "The cells are the host's r²SCAN ones. The atoms are those within 4.5 Å of the guest, in Å from it, as r²SCAN relaxed them. The saddle needn't lie beside the lowest form.", "space_group": "F-43m (216)", "conventional_cell_ang": [[5.451, 0.0, 0.0], [0.0, 5.451, 0.0], [0.0, 0.0, 5.451]], "supercell_ang": [[0.0, -16.353, 0.0], [-16.353, 0.0, 0.0], [0.0, 0.0, -16.353]], "lowest_form": ["Mg 0.00 0.00 0.00", "P 1.41 1.41 1.41", "P -1.41 -1.41 1.41", "P 1.41 -1.41 -1.41", "P -1.41 1.41 -1.41", "Ga -2.86 0.00 0.00", "Ga 0.00 2.86 0.00", "Ga 0.00 0.00 -2.86", "Ga 0.00 0.00 2.86", "Ga 2.86 0.00 0.00", "Ga 0.00 -2.86 0.00"], "highest_saddle": ["Mg 0.00 0.00 0.00", "P 0.72 0.72 2.16", "P 0.72 -2.16 -0.72", "P -2.16 0.72 -0.72", "Ga -0.79 2.30 0.79", "Ga -0.79 -0.79 -2.30", "Ga 2.31 -0.79 0.79", "Ga 2.02 2.03 -2.03", "P -2.03 -2.03 2.03", "P 3.42 0.67 -0.67", "P 0.66 3.42 -0.67", "P 0.67 0.67 -3.42", "Ga -3.46 -0.70 0.70", "Ga -0.70 -0.70 3.46", "Ga -0.70 -3.46 0.70"]}, "warnings_in_any_run_including_those_set_aside": {"cutoff_below_recommended": "The cutoff of 420 eV is below the recommended 500 eV.", "neb_end_point": "The last end point is at least 0.211 eV higher than another geometry on the same side of the energy maximum, so the barrier from this end point is underestimated.", "lost_moment": "An atom or the cell lost its initial magnetic moment."}, "run_times": ["a first look at one charge, with several r²SCAN relaxations side by side, in our DFT code (65 atoms): 324 s on 16 vCPUs (AMD EPYC).", "a stretch of the search, which is many r²SCAN relaxations and elastic bands, in our DFT code, 2 runs (65 to 217 atoms): 1,548 to 2,338 s each on 16 vCPUs (AMD EPYC).", "r²SCAN single point, in our DFT code, 2 runs (65 atoms): 39 to 69 s each on 16 vCPUs (AMD EPYC).", "r²SCAN single point, at the higher cutoff and on the finer mesh, in our DFT code, 2 runs (217 atoms): 334 to 465 s each on 16 vCPUs (AMD EPYC).", "relaxations in r²SCAN and then in HSE06, in our DFT code (65 atoms): 160 s on 16 vCPUs (AMD EPYC).", "elastic bands in r²SCAN and then in HSE06, with their ends' relaxations, in our DFT code (65 atoms): 657 s on 16 vCPUs (AMD EPYC).", "HSE06 single point, in our DFT code (65 atoms): 147 s on 16 vCPUs (AMD EPYC).", "r²SCAN single points that test a closed shell against spin-polarised states, in our DFT code (217 atoms): 712 s on 16 vCPUs (AMD EPYC).", "r²SCAN and HSE06 single points that test a closed shell against spin-polarised states, in our DFT code, 2 runs (65 atoms): 913 to 988 s each on 16 vCPUs (AMD EPYC)."]}